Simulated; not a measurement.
{"formula": "BaPd5Ge2", "space_group": "Immm", "property": "optical response and colour of a metal", "method": {"name": "r²SCAN", "program": "dft", "known_error": "In our tests on 21 metals, its reflectance near 633 nm missed the measured one by 4 percentage points in the median, but by 19 to 28 in copper, TiN and AuAl₂, and in an earlier test by 38 in VN."}, "notes": ["The spectrum is that of independent particles, without local fields or spin–orbit coupling. The free electrons' damping isn't calculated, but taken as 0.1 eV. The transitions between bands are smeared by 0.1 eV, and their lifetimes, which would smooth peaks and dips, are left out.", "A reflectance is a flat surface's at normal incidence, and the colour is that of its mirror reflection in daylight. They and ε are means over polarisations. The film is free-standing and has that mean ε, and the sunlight is AM1.5G. The sphere is far smaller than the wavelength, and a value for a range is a mean over photon energy.", "The lowest plasmon is taken as the first energy at which ε₁ rises through zero with an ε₂ under 2, or under 5 if that zero is sharp. The strongest peak of energy loss can lie far higher. Over 8 eV ε₁ often grazes zero, so the plasmon can be many eV wide, and another zero could have counted. Its energy hasn't been tested against measurement."], "caution": "The crystal's structure or ground state is in some doubt; see the notes after the results.", "values": {"unscreened_plasma_energy_of_free_electrons_eV": 3.93, "least_unscreened_plasma_energy_over_polarisations_eV": 3.43, "polarisation_of_plasmon_and_onset": "along b", "lowest_plasmon_eV": 12.06, "interband_onset_eV": null, "reflectance_percent": {"450 nm": 52, "550 nm": 53, "633 nm": 55, "650 nm": 55}, "permittivity_at_633_nm": {"ε1": -2.3, "ε2": 18}, "interband_ε2": {"0.5 eV": 57, "0.75 eV": 38, "1 eV": 26, "1.25 eV": 21, "1.5 eV": 20, "2 eV": 17, "3 eV": 9.7, "5 eV": 4.7}, "plasmonic_quality_−ε1/ε2_at_633_nm": 0.13, "colour_CIELAB": {"L*": 78, "a*": 1, "b*": 1, "C*": 2}, "sunlight_absorbed_by_an_opaque_piece_percent": 43, "daylight_through_a_10_nm_film_percent": 28, "width_of_hyperbolic_range_eV": 0.0, "absorption_of_a_small_sphere_in_water_um2_per_um3": {"400 to 700 nm": 20, "700 to 1350 nm": 6.2}, "mean_interband_ε2_from_800_to_2500_nm": 30}, "structure": {"cell": {"a": 4.041, "b": 7.21, "c": 10.24}, "sites": [["Ba", "2a", 0, 0, 0], ["Pd", "2d", 0.5, 0, 0.5], ["Pd", "8l", 0, 0.1907, 0.344], ["Ge", "4j", 0.5, 0, 0.2628]], "relaxed_in": "r²SCAN", "starting_structure": "a calculated one from the Alexandria database"}, "ground_state": {"method": "r²SCAN", "program": "dft", "energy_above_hull_meV_per_atom": 21, "magnetic_order": "none"}, "notes_on_the_results": {"notes": ["The free electrons' plasma energy is 3.93 eV (3.4 along a, 4.7 along b and 3.5 along c). The plasmon is given for light polarised along b, where the crystal conducts best. That polarisation's ε₁ first rises through zero at 5.09 eV, but with an ε₂ of 4.5 that is too damped to count as a plasmon. With such a loss a zero counts only if its width is under a fifth of its energy, and this one's width is 3.49 eV. The lowest zero that is sharp, or has little loss, is the plasmon at 12.06 eV.", "For light polarised along b, the ε₂ of the transitions between bands is already over 1 at 0.3 eV, the lowest energy that is looked at, so no onset is given. A clear window, in which it stays under 1 just above the plasmon, is looked for only where the plasmon lies under 5 eV.", "At 633 nm, depending on the polarisation, it reflects 54% along a, 52% along b and 58% along c, a contrast of 6 points.", "The absorption of a small sphere of it in water has no strong, clear peak between 0.5 and 5 eV, but rises to 75 μm² per μm³ by 5 eV. The sphere's plasmon needs ε₁ near −3.5 and a small ε₂.", "From 4.01 eV to 5.85 eV, ε₁ is negative for one polarisation and positive for another, and that is the widest of several such stretches. But to count as hyperbolic it has to be larger in size than ε₂ in both, and no such range is 0.05 eV wide. Within that stretch it comes nearest at 5.16 eV, where ε is −1.1 + 4.4i along a, 0.19 + 4.5i along b and 1.1 + 5.0i along c.", "The remaining notes are on the crystal's structure and ground state.", "Another structure of this formula, one built by analogy with a form of BaAu₅Ge₂, in space group Pnma, lies 20 meV per atom below the crystal."]}, "run_times": {"this_property": ["r²SCAN single point with independent-particle optics (8 atoms, 432 k-points, 216-point k-mesh for the optics, 140 bands, k·p interpolation between the k-points): 2.0 min on 4 vCPUs (AMD EPYC)."]}}